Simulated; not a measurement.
{"formula": "TaN", "space_group": "I4_1md", "property": "phonon spectrum", "method": {"name": "harmonic phonons by finite displacements in r²SCAN", "program": "The DFT code for the forces and phonopy 4.13 for the interpolation, with our own scripts for the force constants and sums", "known_error": "In our tests of r²SCAN on insulators without moments, the highest optical frequency at Γ, without any longitudinal shift, was typically 1.3% from the measured one (91 crystals) and the entropy at 298 K 1.2% (62), with nine in ten within about 6 and 4%, but one soft polar mode was 30% too low."}, "notes": ["The force constants are from frozen waves at 13 distinct wavevectors, on a superlattice that is at least 11 Å across.", "The LO–TO splitting is from Born charges and ε∞ found by perturbation theory with r²SCAN.", "The sums over the modes are given whether or not the crystal survives to each temperature, and leave out anharmonicity and thermal expansion.", "An instability between the calculated wavevectors could be missed, as could a weak one to a uniform strain.", "The Debye temperature is that of a Debye spectrum with the same mean frequency, and can lie far from the usual one, which rests on the sound waves.", "The dispersion's lines are in the reciprocal axes of the conventional cell, and run from Γ up to the wave that doubles the primitive cell. A point with * is interpolated, which is least sure for the lowest branches, and can make a real mode imaginary. At ζ = 0 the longitudinal modes have their shift for that direction.", "Wavevectors q are in the reciprocal axes of the conventional cell.", "The values leave out spin–orbit coupling.", "The remaining notes are on the crystal's structure and ground state.", "With spin–orbit coupling a gap in r²SCAN is usually too narrow, so it needn't be nearer the real one than the gap without."], "structure": {"cell": {"a": 2.901, "c": 10.239}, "sites": [["Ta", "4a", 0, 0, 0], ["N", "4a", 0, 0, 0.4185]], "relaxed_in": "r²SCAN", "starting_structure": "a calculated one from the Alexandria database"}, "values": {"has_imaginary_modes": false, "highest_frequency_cm-1": 615, "optical_frequencies_at_gamma_cm-1": [168, 168, 273, 528, 528, 529, 552, 552, 602], "frequencies_at_zone_boundary_cm-1": {"q = (0, 0, 1)": [114, 114, 122, 122, 198, 198, 525, 525, 561, 561, 563, 563], "q = (1/2, 0, 1/2)": [158, 172, 186, 221, 250, 270, 503, 531, 549, 561, 588, 612], "q = (1/2, 1/2, 0)": [200, 200, 225, 225, 235, 235, 555, 555, 585, 585, 607, 607]}, "dispersion_cm-1": {"(ζ, 0, 0)": {"ζ = 0": [0, 0, 0, 168, 168, 273, 528, 529, 547, 552, 579, 602], "ζ = 1/4*": [109, 109, 178, 187, 207, 259, 517, 536, 549, 555, 581, 604], "ζ = 1/2": [158, 171, 186, 226, 245, 271, 502, 531, 553, 561, 583, 614], "ζ = 3/4*": [144, 151, 168, 180, 214, 230, 509, 532, 549, 558, 572, 591], "ζ = 1": [114, 114, 122, 122, 198, 198, 525, 525, 561, 561, 563, 563]}, "(ζ, ζ, 0)": {"ζ = 0": [0, 0, 0, 168, 168, 273, 528, 529, 547, 552, 579, 602], "ζ = 1/8*": [80, 91, 132, 179, 184, 265, 522, 539, 551, 556, 579, 592], "ζ = 1/4": [141, 169, 201, 210, 217, 247, 515, 555, 563, 568, 582, 583], "ζ = 3/8*": [177, 210, 221, 222, 231, 237, 530, 562, 578, 581, 595, 599], "ζ = 1/2": [200, 200, 225, 225, 235, 235, 555, 555, 585, 585, 607, 607]}, "(0, 0, ζ)": {"ζ = 0": [0, 0, 0, 168, 168, 273, 528, 528, 544, 552, 552, 602], "ζ = 1/4*": [33, 33, 56, 164, 164, 268, 528, 528, 545, 553, 553, 599], "ζ = 1/2": [64, 64, 109, 155, 155, 254, 526, 526, 548, 557, 557, 589], "ζ = 3/4*": [93, 93, 139, 139, 157, 230, 525, 525, 553, 560, 560, 576], "ζ = 1": [114, 114, 122, 122, 198, 198, 525, 525, 561, 561, 563, 563]}}, "density_of_states": {"bin_width_cm-1": 40, "percent_of_modes": [0, 1, 2, 6, 16, 18, 8, 0, 0, 0, 0, 0, 5, 19, 20, 5]}, "mean_frequency_cm-1": 379, "mean_frequency_by_element_cm-1": {"Ta": 202, "N": 555}, "debye_temperature_of_the_mean_frequency_K": 726, "widest_gap_cm-1": 228, "branch_groups": [{"branches": 6, "range_cm-1": [0, 273], "kinetic_energy_percent": {"Ta": 99}}, {"branches": 6, "range_cm-1": [501, 615], "kinetic_energy_percent": {"N": 99}}], "zero_point_energy_meV_per_atom": 70.4, "vibrational_free_energy_meV_per_atom": {"50 K": 70, "100 K": 69, "200 K": 62, "298 K": 48, "600 K": -31, "1000 K": -191}, "vibrational_entropy_J_per_K_mol_atoms": {"50 K": 0.6, "100 K": 3.4, "200 K": 10.7, "298 K": 17.3, "600 K": 32.0, "1000 K": 44.1}, "isochoric_heat_capacity_J_per_K_mol_atoms": {"50 K": 1.8, "100 K": 7.0, "200 K": 14.3, "298 K": 18.6, "600 K": 23.0, "1000 K": 24.2}, "isochoric_specific_heat_at_298_K_J_per_g_K": 0.19, "mean_on_site_force_constant_N_per_m": {"Ta": 472, "N": 257}, "rms_displacement_along_one_axis_at_298_K_Å": {"Ta": 0.037, "N": 0.054}, "rms_displacement_along_one_axis_at_0_K_Å": {"Ta": 0.022, "N": 0.047}, "rms_displacement_by_axis_at_298_K_Å": {"Ta": {"c": 0.037, "perpendicular to c": 0.037}, "N": {"c": 0.055, "perpendicular to c": 0.054}}}, "measured": ["Measured on TaN (phase not stated): heat capacity 42.7 J/(mol K), or 21.4 J/(K·mol of atoms) (298.15 K).", "Measured on TaN (hexagonal): heat capacity 40.6 J/(mol K) (298 K).", "Measured on TaN (phase not stated): heat capacity 9.7 cal/(mol K), or 20.3 J/(K·mol of atoms) (293 K).", "Measured on TaN (phase not stated): standard entropy 42.677 J/(mol K) (298 K).", "Measured on TaN (phase not stated): standard entropy 41.8 J/(mol K) (single crystal, 298 K)."], "ground_state": {"method": "r²SCAN", "program": "dft", "energy_above_hull_meV_per_atom": 60, "magnetic_order": "none"}, "notes_on_the_results": {"notes": ["The optical frequencies at Γ are without the shift of the longitudinal modes, which takes none above the highest.", "The zone's boundary is listed only where a wave doubles the cell. The softest mode there has 95% of its kinetic energy on Ta, and moves the atoms mostly perpendicular to c. Ta moves furthest.", "The remaining notes are on the crystal's structure and ground state.", "The crystal lies 60 meV per atom above another structure of this formula, a measured one (COD 2106407) in space group P-62m.", "At its size, the gap in r²SCAN is typically 20 to 40% too narrow, by our tests, and can be under half the real one."]}, "run_times": {"this_property": ["r²SCAN single point, 5 runs (4 atoms, 1,600 k-points): 10 to 28 s each on 4 vCPUs (AMD EPYC), summing to 2.0 min.", "r²SCAN single point, 61 runs: from 10 s (8 atoms, 800 k-points) to 37 s (16 atoms, 400 k-points) on 16 vCPUs, summing to 22 min.", "r²SCAN DFPT permittivity and Born charges with their ground state (4 atoms, 512 k-points, 1,728-point k-mesh for the density and further k-points of its own for the field's response): 59 s on 4 vCPUs (AMD EPYC).", "phonopy, phonon spectrum and thermal properties from given force constants (4 atoms): 3 s on 4 vCPUs (Intel Xeon).", "phonopy, phonon density of states from given force constants (4 atoms): 2 s on 4 vCPUs (Intel Xeon).", "phonopy, phonon dispersion from given force constants (4 atoms): 2 s on 4 vCPUs (Intel Xeon).", "Together these used 6.1 vCPU-hours."]}}